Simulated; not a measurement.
{"formula": "Ba5Nb4O15", "space_group": "P-3m1", "property": "the gap in a hybrid whose exact exchange follows the crystal's screening at every distance", "method": {"name": "a range-separated dielectric-dependent hybrid, starting from the crystal as relaxed in r²SCAN", "program": "dft", "run_in": "DD-RSH-CAM with spin–orbit coupling", "in_general": "DD-RSH-CAM (Chen et al., 2018, Phys. Rev. Materials 2, 073803) has full exact exchange at short range, and at long range a share 1/ε∞, by r²SCAN. Elements beyond Ni bring spin–orbit coupling, except beside some lanthanides. Zero-point motion is omitted. On 37 semiconductors without O or Cu, at measured cells, its mean error was 0.16 eV, and plain HSE06's 0.22. Many oxides' gaps are 0.5 to 1 eV too wide. The DFT code gives the permittivity, the screening and the levels. Our own scripts fit the range, and find the band edges, taking levels between the k-mesh's points from a like hybrid of shorter range.", "caveats": ["Where a band edge is made of d levels whose shell isn't full, DD-RSH-CAM's gap can be far too wide: by 1 to 3 eV in the monoxides from MnO to NiO (Liu et al., 2020, J. Phys.: Condens. Matter 32, 015502). In our tests it is 0.7 eV too wide in TiO₂, whose shell is empty, and in LiCoO₂, whose cobalt has no moment, it is 6.5 eV where HSE06 gives 4.2."]}, "notes": ["The DFT code calculated the crystal as relaxed in r²SCAN, with no atom moved, and made its orbitals self-consistent in the dielectric-dependent hybrid DD-RSH-CAM. Here its share of exact exchange falls from 100% at short range to 21.6% at long range, and the rest is PBE's. The share is half way down when two electrons are 0.34 Å apart.", "Where a band edge is made of d levels whose shell isn't full, DD-RSH-CAM's gap can be far too wide: by 1 to 3 eV in the monoxides from MnO to NiO (Liu et al., 2020, J. Phys.: Condens. Matter 32, 015502). In our tests it is 0.7 eV too wide in TiO₂, whose shell is empty, and in LiCoO₂, whose cobalt has no moment, it is 6.5 eV where HSE06 gives 4.2."], "structure": {"cell": {"a": 5.811, "c": 11.821}, "sites": [["Ba", "1a", 0, 0, 0], ["Ba", "2d", "1/3", "2/3", 0.2083], ["Ba", "2d", "1/3", "2/3", 0.5708], ["Nb", "2c", 0, 0, 0.317], ["Nb", "2d", "1/3", "2/3", 0.8948], ["O", "3e", 0.5, 0, 0], ["O", "6i", 0.1634, 0.8366, 0.3871], ["O", "6i", 0.1696, 0.8304, 0.8082]], "relaxed_in": "r²SCAN", "starting_structure": "a measured one from the Crystallography Open Database"}, "values": {"band_gap_by_DD-RSH-CAM_in_eV": 5.14, "excess_of_the_least_direct_gap_over_the_band_gap_by_DD-RSH-CAM_in_eV": 0.02, "electronic_permittivity_by_r²SCAN": 4.64, "inverse_range_of_the_screening_in_Å⁻¹": 1.41}, "notes_on_the_results": {"notes": ["The share at long range is the inverse of the electronic permittivity, which by perturbation theory in r²SCAN is 4.64, the mean of the principal values 4.27, 4.82 and 4.82.", "The inverse range, μ = 1.41 Å⁻¹, is fitted to the screening, as calculated at 1444 wavevectors in the random-phase approximation on r²SCAN's bands.", "Band gap in DD-RSH-CAM, with spin–orbit coupling: 5.14 eV, indirect, from A to Γ. At their nearest, the two edges' k-points lie 0.27 Å⁻¹ apart. The least direct gap is 5.16 eV, at A. Without the coupling the band gap is 5.15 eV. The change that the coupling makes was found on a coarser k-mesh."]}, "run_times": {"this_calculation": ["r²SCAN DFPT permittivity and Born charges with their ground state (24 atoms, 36 k-points, 48-point k-mesh for the field's response in a reduced basis): 1.7 min on 16 vCPUs (AMD EPYC).", "RPA@r²SCAN dielectric matrix at one q-point with its ground state (24 atoms, 4 k-points, 1,442 empty bands, 150 eV screening cutoff): 47 s on 16 vCPUs (AMD EPYC).", "DD-RSH-CAM single point, 2 runs (24 atoms): 1.9 min (18 k-points) and 2.5 min (36 k-points) on 16 vCPUs.", "DD-RSH-CAM's screened stand-in single point with band energies, 2 runs (24 atoms): 57 s (18 k-points, bands at 2 k-points) and 3.5 min (36 k-points, bands at 3 k-points) on 16 vCPUs.", "r²SCAN+SOC single point with band energies (24 atoms, 36 k-points, with a search for the band edges over many further k-points): 15 min on 16 vCPUs (Intel Xeon).", "DD-RSH-CAM+SOC single point (24 atoms, 18 k-points): 5.5 min on 16 vCPUs (AMD EPYC).", "Together these used 8.4 vCPU-hours."]}}